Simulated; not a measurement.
{"formula": "LaRh(BO3)2", "space_group": "R-3", "property": "Raman spectrum", "method": {"name": "harmonic modes at Γ, from force constants, Born charges and Raman tensors by perturbation theory in r²SCAN, with Placzek's formula for a powder's areas at 532 nm and 300 K, off resonance", "program": "The DFT code, with our own scripts for the modes, their symmetries and their areas", "known_error": "In our tests on 40 insulators, half of 110 measured Raman lines were met within 1.4%, and nine in ten within 7%; the line of largest area was the one that is measured strongest in 8 of 10 crystals (whose spectra we took from memory), and no efficiency was set against a measured one."}, "notes": ["Strongest means of largest area. Widths aren't calculated, and a narrow line may stand taller.", "Only a few kinds of bond are examined in naming a mode's motion, so it may also stretch others.", "The remaining notes are on the crystal's structure and ground state.", "In our tests on compounds of Rh, Ir, Pd, Pt or Au with oxygen or a halogen, the gap in r²SCAN was typically 30 to 50% narrower than HSE06's, which may itself be too wide."], "caution": "Some of these results are doubtful; see the notes after them.", "values": {"lines_allowed_by_symmetry": 8, "strongest_line_cm-1": 647, "strongest_line_percent_of_area": 40, "strongest_line_efficiency_1e-9_per_cm_per_sr": 310, "total_efficiency_1e-9_per_cm_per_sr": 760, "lines": [{"frequency_cm-1": 202, "symmetry": "Eg", "area_percent_of_strongest": 21, "kinetic_energy_and_motion": "O 91%; shifts BO₃ groups"}, {"frequency_cm-1": 234, "symmetry": "Ag", "area_percent_of_strongest": 1, "kinetic_energy_and_motion": "O 91%"}, {"frequency_cm-1": 396, "symmetry": "Eg", "area_percent_of_strongest": 37, "kinetic_energy_and_motion": "O 90%; turns BO₃ groups"}, {"frequency_cm-1": 462, "symmetry": "Ag", "area_percent_of_strongest": 25, "kinetic_energy_and_motion": "O 74%, B 26%"}, {"frequency_cm-1": 647, "symmetry": "Eg", "area_percent_of_strongest": 100, "kinetic_energy_and_motion": "O 92%; bends BO₃ groups"}, {"frequency_cm-1": 747, "symmetry": "Ag", "area_percent_of_strongest": "<1", "kinetic_energy_and_motion": "B 64%, O 36%; bends BO₃ groups"}, {"frequency_cm-1": 943, "symmetry": "Ag", "area_percent_of_strongest": 18, "kinetic_energy_and_motion": "O 99%; stretches B–O symmetrically"}, {"frequency_cm-1": 1258, "symmetry": "Eg", "area_percent_of_strongest": 47, "kinetic_energy_and_motion": "B 73%, O 27%; stretches B–O antisymmetrically"}], "optical_modes_by_where_symmetry_allows_them": {"Raman": "4Ag + 4Eg", "infrared": "5Au + 5Eu"}, "mean_electronic_permittivity": 4.35}, "structure": {"cell": {"a": 4.892, "c": 16.406}, "sites": [["La", "3a", 0, 0, 0], ["Rh", "3b", 0, 0, 0.5], ["B", "6c", 0, 0, 0.2349], ["O", "18f", 0.0381, 0.2979, 0.2398]], "relaxed_in": "r²SCAN", "starting_structure": "a calculated one from the Alexandria database"}, "ground_state": {"method": "r²SCAN", "program": "dft", "energy_above_hull_meV_per_atom": 43, "magnetic_order": "none"}, "notes_on_the_results": {"notes": ["With a least direct gap of only 2.39 eV in r²SCAN, the Raman strengths are rough, and in our test a gap of 1.2 eV gave ZnO the wrong strongest line. They grow fast as a gap narrows, so any error in the gap shows in them, and a laser of 2.33 eV that is near the real gap, or above it, gives other strengths, by resonance.", "A separate calculation of its harmonic spectrum, by frozen waves, found no imaginary mode at its own wavevectors."]}, "run_times": {"this_property": ["r²SCAN DFPT Γ-point phonons, permittivity and Born charges with their ground state (10 atoms, 196 k-points, further k-points of its own for the field's response): 19 s on 16 vCPUs (Intel Xeon).", "r²SCAN DFPT Raman tensors and χ⁽²⁾ with their ground state (10 atoms, 5×5×5 k-mesh, further k-points of its own for the field's response): 26 s on 16 vCPUs (Intel Xeon).", "Together these used 12 vCPU-minutes."]}}